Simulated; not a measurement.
{"step": "MoCpCl* → Mo(Cp)* + Cl*", "abbreviations": {"Cp": "cyclopentadienyl, C5H5"}, "face": "Mo(110)", "about": "Part of a network of reactions for the thermal atomic layer deposition of Mo on itself. The slab was cut from the crystal at rev-vdW-DF2's lattice (a = 3.149 Å), and is 6.7 Å thick, with its lowest 50% of atoms held. In rev-vdW-DF2's tests of this slab with Cl, CO and an adatom, a finer k-mesh than the energies' moved an energy of adsorption by up to 0.03 eV (1.5%), a wider cell (where the site was the same) by 0.02 eV (0.8%), and more held layers by 0.02 eV (0.9%), where the percentages are of those energies' mean size. ", "method": "Plane-wave PAW DFT in our DFT code. rev-vdW-DF2 made the structures and vibrations, from starts that learned potentials proposed, and r²SCAN+rVV10, optB88-vdW and RPBE are single points on those structures. optB88-vdW is close kin to rev-vdW-DF2, so their agreement shows little, and RPBE has no dispersion, so it binds large fragments too weakly. A star marks what is adsorbed. Each fragment is alone in its cell on a clean face, where a film that grows is crowded and rough. Energies are electronic, with no zero-point energy unless they say so. The slab is Mo64, with its lowest 32 atoms held, in a cell of 1.12 nm² by 22.5 Å, with a dipole correction. Its k-mesh is 2×2 shifted for structures and 3×3 for energies, which are extrapolated from a Gaussian smearing of 0.2 eV. Each energy had a search for lower electronic states. rev-vdW-DF2's also tested for a magnet, and the other methods have spin only where it found one. Wavenumbers are with the slab held still, so by the reduced mass the stretch of a bond to one of its atoms is too low, by up to about half where that atom is much the lighter. Reactants and products are each at their lowest found, and apart, from runs that aren't among those timed here. Atoms count as bonded within 1.22 times the sum of their covalent radii plus 0.1 Å, and hollows of different stacking aren't told apart.", "search": "The learned potential PET-MAD began 18 scans and 40 guesses with the bonds half made, and refined the lowest, which it also tried at 24 other places. Another learned potential climbed from 32 copies of the lowest tops. DFT tried 2 of the lowest paths, and a lower one may exist. Moves between sites and conformers are taken to be faster than the step. One calculator jumped between all these structures, which is the likely cause of any warning on its trajectory's energy.", "known_errors": ["Against 15 barriers of small molecules on Ru, Rh, Ir and NiAl, derived from measurements (three are those of functionals that match molecular beams, one of them RPBE), the mean absolute error was 0.41 eV (46% of the mean size) in rev-vdW-DF2, 0.50 (55%) in r²SCAN+rVV10, 0.35 (39%) in optB88-vdW and 0.16 (18%) in RPBE. On average rev-vdW-DF2 put the 7 from the gas 0.56 eV (77%) too low, the 5 splittings on the surface 0.29 eV (31%) too low and the 3 recombinations 0.28 eV (22%) too high. In rev-vdW-DF2, 29 differences between them of over 0.2 eV (0.87 on average) were 58% off, and 86% had the right sign. So rev-vdW-DF2 missed our pass mark (0.2 eV and 25%, with differences under 50% off and 85% right in sign). RPBE met it. Trends between faces are barely tested. No measured case had a halogen, a precursor or a large ligand, or was on Mo or a silicide.", "In all 26 whole reactions that were checked against tabulated enthalpies (of metal halides, carbonyls and RuO₄), all four methods put the way from the gaseous precursor to the film too far uphill, by a mean 1.6 to 1.9 eV a molecule (47% to 57% of the mean size). Their spread doesn't show this error, and how it's shared among the steps is unknown.", "A random 162 steps were searched again on PET-MAD alone, about three times as hard and from another seed. In rev-vdW-DF2 its top was over 0.1 eV lower (about 14% of a typical barrier) in 24, and that much higher in 11. Only 10 of the lower ones were converged saddles that lead to the products, and those were at most 0.5 eV lower.", "As a test of the program alone, VASP made r²SCAN+rVV10 single points on the same structures for 1099 steps of smaller fragments without spin. Its barriers differed from our DFT code's by a mean 0.004 eV (0.6% of their mean size), and by at most 0.03."], "outcome": "The top is a saddle that was converged on DFT's forces, with a negative curvature along its mode. DFT relaxations from its two sides gave the structures before and after it. Those could stop at 0.05 eV/Å, so either may be a shelf and no true minimum.", "top_above_the_reactants_eV": {"rev-vdW-DF2": 0.4, "r²SCAN+rVV10": 0.4, "optB88-vdW": 0.39, "RPBE": 0.43, "range": "0.04 eV, 10% of their mean size (0.01 eV without RPBE)"}, "reaction_energy_eV": {"rev-vdW-DF2": 0.06, "r²SCAN+rVV10": 0.05, "optB88-vdW": 0.07, "RPBE": 0.13, "range": "0.08 eV, of values near zero (0.02 eV without RPBE)", "signs": "agree"}, "rates": {"about": "By transition-state theory, at kT/h over the highest in free energy of the top and the two sides, with no tunnelling, diffusion or count of equivalent paths. Where two fragments meet, a constant is per site, and is to be multiplied by both coverages. The adsorbate's atoms vibrate harmonically on a rigid slab, with imaginary modes and those under 50 cm⁻¹ raised to that, which understates the entropy of what is loosely bound.", "°C": [200, 300, 400], "forward": {"rev-vdW-DF2_zero_point_change_to_the_top_eV": -0.01, "rev-vdW-DF2_prefactor_over_the_top_at_300_°C_per_s": "8.8e+12", "log10_rate_constant_per_s": {"rev-vdW-DF2": [8.8, 9.6, 10.1], "r²SCAN+rVV10": [8.8, 9.6, 10.1], "optB88-vdW": [8.9, 9.6, 10.1], "RPBE": [8.5, 9.3, 9.9], "range": [0.4, 0.3, 0.2], "range_without_RPBE": [0.1, 0.0, 0.0]}}, "backward": {"rev-vdW-DF2_zero_point_change_to_the_top_eV": -0.03, "rev-vdW-DF2_prefactor_over_the_top_at_300_°C_per_s": "9.5e+12", "log10_rate_constant_per_s": {"rev-vdW-DF2": [9.6, 10.2, 10.6], "r²SCAN+rVV10": [9.5, 10.1, 10.6], "optB88-vdW": [9.8, 10.4, 10.8], "RPBE": [10.1, 10.6, 11.0], "range": [0.6, 0.5, 0.4], "range_without_RPBE": [0.3, 0.3, 0.2]}}}, "in_rev-vdW-DF2": {"apart": {"MoCpCl*": "Mo to 4 Mo; C to 2 Mo (×2); C to 1 Mo (×3); Cl to 1 Mo", "Mo(Cp)*": "Mo to 4 Mo; C to 1 Mo; C to 2 Mo (×4)", "Cl*": "Cl to 3 Mo"}, "along_the_path": {"before": {"eV_against_the_top_on_the_structures_mesh": -0.37, "parting_Mo1–Cl12_Å": 2.42, "bonded": "Mo to 4 Mo; C to 2 Mo (×2); C to 1 Mo (×3); Cl to 1 Mo"}, "top": {"eV_against_the_top_on_the_structures_mesh": 0.0, "parting_Mo1–Cl12_Å": 2.95, "bonded": "Mo to 4 Mo; C to 2 Mo (×2); C to 1 Mo (×3); Cl to 2 Mo"}, "after": {"eV_against_the_top_on_the_structures_mesh": -0.32, "parting_Mo1–Cl12_Å": 3.7, "bonded": "Mo to 4 Mo; C to 2 Mo (×4); C to 1 Mo; Cl to 3 Mo"}}, "at_the_top": {"bonds_to_the_slab_Å": {"Mo1–Mo(s)": [2.38, 2.45, 2.83, 2.87], "C2–Mo(s)": [2.4, 2.52], "C4–Mo(s)": [2.16], "C6–Mo(s)": [2.35, 2.48], "C8–Mo(s)": [2.36], "C10–Mo(s)": [2.24], "Cl12–Mo(s)": [2.49, 2.87]}, "own_bonds_Å": {"Mo1–C4": 2.49, "C2–C4": 1.5, "C4–C6": 1.5, "C6–C8": 1.5, "C2–C10": 1.48, "C8–C10": 1.49, "Mo1–Cl12": 2.95}, "bader_charge_e": -1.61, "bader_charges_e": {"Mo1": 0.21, "C2": -0.27, "C4": -0.31, "C6": -0.27, "C8": -0.26, "C10": -0.21, "Cl12": -0.64}, "work_function_eV": {"clean": 4.84, "with_it": 4.1}, "d_band_centre_of_the_bonded_atoms_when_clean_eV": -0.21, "largest_move_of_a_slab_atom_Å": 0.17, "wavenumbers_cm-1": "115i 48 80 97 118 147 209 221 231 259 283 398 533 571 684 694 721 759 796 865 866 902 902 945 969 1005 1129 1181 1189 1244 1264 2681 2968 3021 3037 3061", "structure_Å": "Mo1 0.00 0.00 1.87; C2 -3.47 0.69 2.07; H3 -3.70 -0.31 2.47; C4 -2.10 1.25 2.31; H5 -1.57 0.93 3.25; C6 -2.28 2.73 2.10; H7 -1.56 3.40 2.57; C8 -3.74 3.07 2.12; H9 -4.08 3.89 2.76; C10 -4.47 1.77 2.15; H11 -5.37 1.65 2.77; Cl12 2.71 -1.09 2.33; Mo(s) 1.74 -1.40 0.06; Mo(s) 0.84 1.24 0.02; Mo(s) -0.95 -1.36 0.07; Mo(s) -1.90 1.22 0.16; Mo(s) -4.61 1.17 0.01; Mo(s) -2.83 3.74 0.05; Mo(s) 4.45 -1.40 0.07"}}, "doubts": ["Some of these results are doubtful; see the notes after them."], "notes_on_the_results": {"doubts": ["MoCpCl* has a ring that lies on the slab, and holds its Mo by only one carbon, so it's well on the way to splitting.", "Mo(Cp)* has a ring that lies on the slab, and holds its Mo by only one carbon, so it's well on the way to splitting."]}, "run_times": ["a search for a fragment's poses with the learned potential PET-MAD (76 atoms): 453 s on 16 vCPUs (AMD EPYC).", "a search for a step's saddles with the learned potential PET-MAD (76 atoms): 547 s on 16 vCPUs (AMD EPYC).", "rev-vdW-DF2 search for a saddle and its ends in our DFT code, with the learned potential PET-MAD choosing the steps (76 atoms): 1,047 s on 16 vCPUs (AMD EPYC).", "rev-vdW-DF2 relaxation of a slab in our DFT code (64 atoms): 29 s on 16 vCPUs (AMD EPYC).", "rev-vdW-DF2 single point on a slab in our DFT code, with a search for lower electronic states, 3 runs (64 to 76 atoms): 19 to 403 s each on 16 vCPUs (AMD EPYC).", "r²SCAN+rVV10 single point on a slab in our DFT code, with a search for lower electronic states, 2 runs (64 to 76 atoms): 123 to 249 s each on 16 vCPUs (AMD EPYC).", "optB88-vdW single point on a slab in our DFT code, with a search for lower electronic states, 2 runs (64 to 76 atoms): 37 to 82 s each on 16 vCPUs (AMD EPYC).", "RPBE single point on a slab in our DFT code, with a search for lower electronic states, 2 runs (64 to 76 atoms): 32 to 65 s each on 16 vCPUs (AMD EPYC).", "searches for saddles and their ends with a learned potential, and not DFT (76 atoms): 30 s on one shared H100.", "rev-vdW-DF2 force constants of an adsorbate by finite differences in our DFT code, 2 runs (76 atoms): 767 to 967 s each on 16 vCPUs (AMD EPYC)."]}